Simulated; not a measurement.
{"formula": "TaCr2", "space_group": "P6_3/mmc", "property": "dilute substitutional solute", "of": {"solute": "As"}, "method": {"name": "r²SCAN supercell, relaxed in a fixed cell and corrected for its strain", "program": "dft", "known_error": "In pure non-magnetic metals, plain r²SCAN missed 22 measured heats of solution by 0.13 eV on average and up to 0.5, 32 changes of volume by 0.6 Å³ and up to 3.8, with transition metals' the worst, and 18 bindings with a vacancy by 0.07 eV and up to 0.2, and all three heats at saturation were 0.3 to 0.7 eV too high; no compound was checked."}, "notes": ["One atom of As took the place of one of Cr or Ta in a supercell of 48 atoms that repeats every 9.4 Å, and the atoms were relaxed in the fixed cell. Each of three unlike sites was calculated.", "An element's sites are numbered in the order in which the structure lists them.", "The values leave out spin–orbit coupling.", "The remaining notes are on the crystal's structure and ground state.", "A real form can lie above another if it is made at high pressure or temperature. DFT can also misrank two forms, as r²SCAN puts rutile above anatase, and hcp Co above bcc.", "r²SCAN puts the magnetic metals Cr, Fe and Co too low in energy beside many of their compounds, so one that has been made can seem unstable, most of all where that element is among its competing phases."], "caution": "The crystal's structure or ground state is in some doubt; see the notes after the results.", "structure": {"cell": {"a": 4.868, "c": 7.996}, "sites": [["Ta", "4f", "1/3", "2/3", 0.06], ["Cr", "2a", 0, 0, 0], ["Cr", "6h", 0.8302, 0.6604, 0.25]], "relaxed_in": "r²SCAN", "starting_structure": "a measured one from the Crystallography Open Database"}, "values": {"replaces": "Cr", "site": ["Cr", "2a", 0, 0, 0], "heat_of_solution_from_its_element_eV": -1.37, "chemical_potential_of_the_replaced_atom_for_that_heat_from_its_element_eV": 0.0, "heat_of_solution_at_saturation_eV": 0.24, "change_of_volume_Å3_per_solute_atom": 0.4}, "ground_state": {"method": "r²SCAN", "program": "dft", "energy_above_hull_meV_per_atom": 72, "magnetic_order": "none"}, "notes_on_the_results": {"notes": ["Its heat of solution on Cr1 is −1.37 eV, counted from black As (space group Cmce, not its usual form), so dissolving it gives off heat. By these energies the host lies above a mixture of other phases, and so can't grow in equilibrium. The conditions that those would set stand in for its growth, with a chemical potential, counted from the element at 0 K, of 0.00 eV for Cr. The heat would be −1.30 eV on Cr2 and 1.18 eV on Ta. At saturation the heat on Cr1 is 0.24 eV, with chemical potentials, counted from the elements at 0 K, of −1.61 eV for As and 0.00 eV for Cr, in equilibrium with elemental Cr, elemental Ta and solid Ta₃As from the Materials Project. The higher the heat at saturation, the less dissolves. The host lies 69 meV per atom above its competing phases of other formulas, and is taken as level with them for the chemical potentials, which is a convention: setting them by the host and some of those phases could move a heat by many times that much.", "With the As on Cr1, relaxing moves the nearest atoms: 6 Cr by 0.04 Å outwards; 6 Ta by under 0.01 Å. The As stays on the site, and as nearest neighbours has 6 Cr at 2.50 Å and 6 Ta at 2.85 Å. By the cell's stress and the host's bulk modulus, each atom of As would swell the crystal by 0.4 Å³, or 3% of a mean atom's volume. This state has no moments, and no run started with one on the solute.", "On Cr2 the As would change the volume by +0.9 Å³, and has 6 Cr at 2.45 to 2.52 Å and 6 Ta at 2.86 Å. On Ta it would change the volume by −4.2 Å³, and has 12 Cr at 2.83 to 2.88 Å and 4 Ta at 2.96 Å.", "No site between the atoms was calculated. Each cell was relaxed again after the As had been pushed 0.3 Å off its place, so that no symmetry could hold it. That gained no more than 0.02 eV. A lower form may still have been missed. Zero-point motion and the entropy of vibrations are left out.", "The remaining notes are on the crystal's structure and ground state.", "Another structure of this formula, one from the Materials Project in space group Fd-3m, lies 12 meV per atom below the crystal."]}, "run_times": {"this_property": ["Choice of a supercell: 2 s on 16 vCPUs (Intel Xeon).", "r²SCAN single point, 3 runs (12 atoms, 864 k-points): 55 to 67 s each on 4 vCPUs (Intel Xeon), summing to 3.0 min.", "r²SCAN single point, 6 runs (48 atoms): from 1.8 min to 4.2 min (both of those: 6×6×6 k-mesh) on 16 vCPUs (Intel Xeon), summing to 17 min.", "r²SCAN relaxation in a fixed cell, 9 runs (48 atoms, 3×3×3 k-mesh): from 23 s (4 steps) to 2.1 min (6 steps) on 16 vCPUs (Intel Xeon), summing to 10 min.", "Together these used 7.5 vCPU-hours.", "Its runs, timed or not, include those on the perfect crystal, but not any shared ones behind its elements' energies and its competing phases."]}}